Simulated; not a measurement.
{"formula": "CaY2Mg6", "space_group": "P6/mmm", "property": "Bader charges", "method": {"name": "r²SCAN, with Bader's analysis of the density", "program": "our DFT code", "known_error": "In our tests on over 100 crystals, our DFT code's and VASP's mean charges of an element differed by 0.01 e in the median, and by about 0.3 e at most, in perchlorates, where our DFT code's match a calculation with all the electrons."}, "notes": ["A Bader charge is not an oxidation state: in a salt it's usually smaller, and in an alloy it also counts how the atoms share the space.", "Our own script averages the atoms' charges, and gives any maximum of the density on a bond between two like atoms of a non-metal or metalloid to those atoms.", "Electrons between the atoms, as in an electride, count as an atom's unless the density has a maximum there."], "caution": "Some of these results are doubtful; see the notes after them.", "structure": {"cell": {"a": 9.075, "c": 3.431}, "sites": [["Ca", "1a", 0, 0, 0], ["Y", "2c", "1/3", "2/3", 0], ["Mg", "6k", 0.337, 0, 0.5]], "relaxed_in": "r²SCAN", "starting_structure": "a calculated one from the Alexandria database"}, "values": {"mean_charges_e": {"Ca": 1.18, "Y": 0.98, "Mg": null}, "mean_basin_volumes_Å3": {"Ca": 17.6, "Y": 24.1, "Mg": 25.0}, "electrons_outside_the_atoms_per_formula_unit": null}, "ground_state": {"method": "r²SCAN", "program": "our DFT code", "energy_above_hull_meV_per_atom": 58, "magnetic_order": "ferromagnetic", "kind_of_order_is_decided_in_this_method": false}, "notes_on_the_results": {"notes": ["The density has maxima away from the nuclei, whose 2.69 electrons per formula unit belong to no atom.", "Some are so faint that a small change of the density could remove them. Mg has −0.07 e with them and about −0.52 without, so its charge is not settled.", "The basins leave out 12% of the cell, where the density is under 0.001 electrons per bohr³ or belongs to no atom.", "The remaining notes are on the crystal's structure and ground state.", "The magnetic order is undecided, since the lowest states are too close to rank with confidence. DFT often gives a metal weak moments that the real one lacks, so this one's may not be real."]}, "run_times": {"this_property": ["Our DFT code, r²SCAN single point with Bader charges (9 atoms, 504 k-points, spin-polarised): 86 s on 4 vCPUs (AMD EPYC)."]}}